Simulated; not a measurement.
{"formula": "CaWO4", "space_group": "I4_1/amd", "property": "refractive index and optical absorption", "method": {"name": "r²SCAN by independent particles, moved to HSE06's gap, without excitons, local fields, phonons or spin–orbit coupling", "program": "dft", "known_error": "In our tests on 54 crystals with direct gaps over 1.2 eV, it missed the refractive index measured below the gap by 3% on average, while Abbe numbers were about a quarter too high, and absorption near the edge was often only half the measured."}, "notes": ["If p, d or f levels of W form a band edge, spin–orbit coupling mixes them, which can brighten a weak or forbidden transition, though not one that parity forbids, and can shrink the spread between polarisations.", "The onsets share the error of HSE06's gap. In our tests on 35 oxides of early transition metals to which it gave over 4 eV, HSE06's gap was always wider than the measured one, mostly an edge of absorption, by 1.0 eV on average.", "The remaining notes are on the crystal's structure and ground state.", "In a wide-gap oxide of Ti, V, Nb, Ta, Mo or W, the gap in r²SCAN is typically 0 to 15% below the measured edge of absorption, by our tests."], "caution": "The crystal's structure or ground state is in some doubt; see the notes after the results.", "values": {"refractive_index_at_long_wavelengths": 1.86, "electronic_permittivity": 3.45, "refractive_index_at_589_nm": 1.89, "refractive_index_at_589_nm_by_polarisation": {"across c": 1.86, "along c": 1.95}, "birefringence_at_long_wavelengths": 0.083, "birefringence_at_589_nm": 0.088, "abbe_number": 41, "onset_of_direct_absorption_at_1_per_μm_eV": 6.2, "onset_above_band_gap_eV": 0.18, "onset_of_direct_absorption_at_10_per_μm_eV": 6.62, "direct_absorption_at_589_nm_per_μm": 0, "efficiency_of_an_ideal_solar_cell_0.5_μm_thick_by_direct_absorption_percent": 0.0}, "measured": ["Measured on CaWO4 (scheelite, I41/a): electronic permittivity 3.75 (along c).", "Measured on CaWO4 (scheelite, I41/a): electronic permittivity 3.65 (in the basal plane).", "Measured on CaWO4 (tetragonal, I41/a): refractive index 1.92 (anisotropic).", "Measured on CaWO4 (scheelite): refractive index 1.918 (single crystal, in the basal plane, red light).", "Measured on CaWO4 (scheelite, I41/a): refractive index 1.934 (at 589 nm, along c).", "Measured on CaWO4 (scheelite, I41/a): refractive index 1.92 (at 589 nm, in the basal plane).", "Measured on CaWO4 (scheelite, I41/a): refractive index 1.9345 (single crystal, at 589 nm, along c).", "Measured on CaWO4 (I41/a): refractive index 1.92 (single crystal, at 589 nm, in the basal plane, 298 K).", "Measured on CaWO4 (scheelite): refractive index 1.934 (single crystal, along c, red light).", "Measured on CaWO4 (scheelite, I41/a): size of the birefringence 0.016 (single crystal, at 589 nm).", "Measured on CaWO4 (scheelite, I41/a): size of the birefringence 0.017 (single crystal, natural gem mineral).", "Measured on CaWO4 (scheelite, I41/a): size of the birefringence 0.016 (at 589 nm, natural)."], "structure": {"origin_choice": 2, "cell": {"a": 7.367, "c": 6.648}, "sites": [["Ca", "4a", 0, 0.75, 0.125], ["W", "4b", 0, 0.25, 0.375], ["O", "16h", 0, 0.06, 0.2103]], "relaxed_in": "r²SCAN", "starting_structure": "a guess, made by putting other elements into a known structure and scaling its cell"}, "ground_state": {"method": "r²SCAN", "program": "dft", "energy_above_hull_meV_per_atom": 55, "magnetic_order": "none"}, "notes_on_the_results": {"notes": ["Every transition is moved up by 1.11 eV, which makes the least direct gap 6.03 eV, as in HSE06. That is also its band gap.", "The transition across r²SCAN's least direct gap, at Γ, is forbidden or nearly so: its Kane energy 2|p|²/m is under 0.01 eV. The first transition at that point whose mean Kane energy is 1 eV or more lies 0.17 eV higher.", "Some polarisation reaches 1 per μm at 6.19 eV, and at 6.38 eV all of them do, a spread of 0.20 eV. By axis, it is first reached at 6.19 eV across c and 6.38 eV along c.", "Up to 13 eV, the mean ε₂, smoothed, has peaks of 7.4 at 7.1 eV, 4.3 at 8.4 eV and 7.2 at 10.4 eV.", "The remaining notes are on the crystal's structure and ground state.", "The crystal lies 55 meV per atom above another structure of this formula, a measured one (COD 9009627) in space group I4_1/a."]}, "run_times": {"this_property": ["HSE06 single point with band energies (12 atoms, 3×3×3 k-mesh, bands at 4 k-points): 12 s on 16 vCPUs (AMD EPYC).", "r²SCAN single point with independent-particle optics, 2 runs (12 atoms, 5×5×5 k-mesh): 10 s (1 k-point for the optics, 44 empty bands) and 80 s (59 empty bands) on 4 vCPUs (AMD EPYC).", "Together these used 9.2 vCPU-minutes."]}}